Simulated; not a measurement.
{"formula": "Ba2SrAl2Si2", "space_group": "Immm", "property": "plasma frequency and Fermi velocity", "method": {"name": "r²SCAN", "program": "The DFT code and BoltzTraP2 26.3.1", "known_error": "In our tests on 28 metals, its plasma frequencies missed the measured ones by 13% in the median and were mostly too high, most of all in the magnets Fe and FeSn, at 1.7 and 2.6 times the measured."}, "notes": ["BoltzTraP2 interpolated the bands from 507 irreducible k-points. The sums over the Fermi surface are at 300 K, without spin–orbit coupling. The plasma frequency is Drude's, unscreened. All electrons are taken to have one mean free path λ, which isn't calculated. Correlations that make electrons heavier are left out."], "values": {"plasma_frequency_eV": 2.16, "rms_fermi_velocity_1e5_m_per_s": 4.21, "resistivity_times_mean_free_path_1e-16_ohm_m2": 45.1, "lowest_plasma_frequency_eV": 0.63, "highest_plasma_frequency_eV": 3.03, "resistivity_times_mean_free_path_along_best_axis_1e-16_ohm_m2": 23.7, "resistivity_times_mean_free_path_along_worst_axis_1e-16_ohm_m2": 494}, "structure": {"cell": {"a": 4.265, "b": 4.972, "c": 19.987}, "sites": [["Ba", "4i", 0, 0, 0.184], ["Sr", "2b", 0, 0.5, 0.5], ["Al", "4j", 0.5, 0, 0.4363], ["Si", "4i", 0, 0, 0.3689]], "relaxed_in": "r²SCAN", "starting_structure": "a calculated one from the Open Quantum Materials Database"}, "ground_state": {"method": "r²SCAN", "program": "dft", "energy_above_hull_meV_per_atom": 1, "magnetic_order": "none"}, "notes_on_the_results": {"notes": ["The plasma frequency is 3.03 eV along a, 2.10 along b and 0.63 along c, with a root mean square of 2.16. On their own k-mesh, these sums have 0.31 states per eV and atom at the Fermi level.", "The resistivity times λ is 23.7 × 10⁻¹⁶ Ω m² along a, 44.8 along b and 494 along c, with a harmonic mean of 45.1."]}, "run_times": {"this_property": ["r²SCAN single point with band energies (7 atoms, 200 k-points, bands at 73 k-points): 14 s on 4 vCPUs (AMD EPYC).", "r²SCAN single point with band energies, 4 runs (7 atoms, 200 k-points): from 10 s (bands at 186 k-points) to 21 s (bands at 507 k-points) on 16 vCPUs (AMD EPYC), summing to 56 s.", "BoltzTraP2, band interpolation and Boltzmann transport, 3 runs (7 atoms, 3 bands): from 2 s (73 irreducible k-points) to 3 s (507 irreducible k-points) on 4 vCPUs (AMD EPYC), summing to 7 s.", "Together these used 16 vCPU-minutes."]}}